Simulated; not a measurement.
{"formula": "Rb4K2SbAs", "space_group": "P-6m2", "property": "spin–orbit splittings at the band edges", "method": {"name": "r²SCAN with spin–orbit coupling", "program": "dft", "known_error": "In our tests on 11 semiconductors with no atom heavier than tellurium, r²SCAN's split-off energies were typically 5% under the measured ones (in Carrier and Wei, arXiv:cond-mat/0403409), while its gaps are usually too narrow, and its spin splittings have had only one test against measurement (Sakano et al., arXiv:1205.3005)."}, "notes": ["The bands, and so the gap, were made self-consistent with spin–orbit coupling, with no atom moved."], "caution": "The crystal's structure or ground state is in some doubt; see the notes after the results.", "structure": {"cell": {"a": 5.988, "c": 10.992}, "sites": [["Rb", "2g", 0, 0, 0.3387], ["Rb", "2h", "1/3", "2/3", 0.1724], ["K", "1e", "2/3", "1/3", 0], ["K", "1f", "2/3", "1/3", 0.5], ["Sb", "1a", 0, 0, 0], ["As", "1d", "1/3", "2/3", 0.5]], "relaxed_in": "r²SCAN+rVV10", "starting_structure": "a calculated one from the Open Quantum Materials Database"}, "values": {"r²SCAN_gap_without_the_coupling_eV": 0.47, "r²SCAN_gap_with_the_coupling_eV": 0.43, "valence_top_at": "H", "conduction_bottom_at": "Γ", "valence_spin_splitting_meV": 74, "conduction_spin_splitting_meV": 0, "conduction_spin_splitting_coefficient_α_eV_Å": "under 0.05"}, "ground_state": {"method": "r²SCAN+rVV10", "program": "dft", "energy_above_hull_meV_per_atom": 6, "magnetic_order": "none"}, "notes_on_the_results": {"notes": ["Without the coupling, neither edge is a threefold level that lies clear of the other bands, so no split-off energy is given.", "Spins at the valence edge: the band's two branches lie 74 meV apart, with their spins along [0 0 1]. The edge is a valley away from the k-points at which time reversal makes them meet, so it has no linear coefficient.", "Spins at the conduction edge: the band's two branches lie within 1 meV of each other. Near Γ they have no splitting that is linear in k, or one with a coefficient under 0.05 eV Å.", "The remaining notes are on the crystal's structure and ground state.", "In r²SCAN+rVV10, a gap as narrow as this crystal's is often half the real one, or less."]}, "run_times": {"this_property": ["r²SCAN single point, 2 runs (8 atoms): 12 s (48 k-points) and 25 s (196 k-points) on 4 vCPUs (Intel Xeon).", "r²SCAN single point with band energies, 2 runs (8 atoms, 81 k-points): 12 s (bands at 21 k-points) and 31 s (bands at 57 k-points) on 4 vCPUs.", "r²SCAN+SOC single point with band energies (8 atoms, 75 k-points, with a search for the band edges over many further k-points): 14 s on 16 vCPUs (AMD EPYC).", "Together these used 9.1 vCPU-minutes."]}}